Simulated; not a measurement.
{"formula": "Dy", "space_group": "P6_3/mmc", "property": "relaxed structure and ground state", "method": {"name": "r²SCAN+D4", "program": "our DFT code", "in_general": "The crystal is relaxed with density functional theory in our DFT code, a plane-wave PAW code, using r²SCAN+D4, with spin. That is r²SCAN, a meta-GGA functional, with the D4 correction for dispersion forces. DFT starts from a learned potential's guess (PET-MAD or PET-OMat) where that lies near the starting structure, and from the starting structure too where the guess goes far. A few collinear magnetic orders are tried wherever a moment survives, and the relaxation keeps the starting symmetry unless such an order lowers it. All this is at 0 K, for perfectly ordered crystals, without zero-point energy, spin–orbit coupling or a Hubbard U. D4 adds an attraction between pairs of atoms, whose strength goes by their elements, their numbers of neighbours and their estimated charges, and a term for triples. For many elements the pairs' strength can change abruptly with the number of neighbours, which put steps of up to 40 meV per atom in the energies of their measured crystals as we scaled the cells. Such steps turned up with Be, Na, Mg, K, Ca, Cr, Mn, Fe, Co, Ni, Rb, Sr, Tc, Ru, Pd, In, Sn, Cs, Ba, Eu, Re, Os, Tl and Pb, though seldom with some of them. Smaller ones, of up to about 7 meV per atom, also turned up with some of the other elements, most often Mo and W.", "caveats": ["The steps are smaller in alloys. The energy above competing phases mostly cancels these steps. A frozen 4f shell overstates the lanthanides' contraction. In our r²SCAN tests against measured cells, insulators' volumes were typically 2% too large with Pr or Nd and 1 to 2% too small with Dy to Tm, against 0.5% too large with Y, La or Lu.", "Our PAW files hold the 4f electrons of Dy in the core, as those of a trivalent ion, so its 4f moments and levels are left out unless a method treats that shell by name."]}, "notes": ["Dy is calculated as trivalent, with its 4f electrons held in the core, so their moment and levels are left out. Its PAW file is pslibrary's, regenerated by Quantum ESPRESSO 7.5's atomic code with an added f projector that was set by agreement with VASP."], "caution": "Some of these results are doubtful; see the notes after them.", "structure": {"cell": {"a": 3.59, "c": 5.732}, "sites": [["Dy", "2c", "1/3", "2/3", 0.25]], "relaxed_in": "r²SCAN+D4", "starting_structure": "a measured one from the Crystallography Open Database", "before_relaxation": {"space_group": "P6_3/mmc", "cell": {"a": 3.59, "c": 5.647}, "sites": [["Dy", "2c", "1/3", "2/3", 0.25]]}}, "values": {"volume_Å3_per_atom": 31.98, "density_g_per_cm3": 8.44, "formation_energy_eV_per_atom": 0.0, "band_gap_eV": 0.0, "magnetic_order_without_4f_moments": "ferromagnetic", "net_spin_moment_without_4f_moments_μB_per_formula_unit": 0.59, "largest_atomic_spin_moment_without_4f_moments_μB": 0.34}, "measured": ["Measured at an unlisted temperature: a = 3.590 Å and c = 5.647 Å (Spedding et al., Acta Crystallographica, 1956; COD 9010993). The relaxed volume is 1.5% larger."], "notes_on_the_results": {"notes": ["Relaxed Dy: space group P6_3/mmc, 2 atoms in the primitive cell, 31.98 Å³ per atom, 8.44 g/cm³", "Neighbours: Dy has 12 Dy (6 at 3.54 and 6 at 3.59 Å) [anticuboctahedron].", "Formation energy: 0.000 eV per atom, from hcp Dy (space group P6_3/mmc, with weak ferromagnetic 5d moments in r²SCAN+D4).", "Holding 4f in the core leaves false steps in formation energy. Beyond La's own error against measurement, our sesquioxides in plain r²SCAN are bound too weakly by 0.4 eV for each Pr, 0.25 for Nd and 0.1 for Sm, and too strongly for Dy, Ho and Tm. The steps are smaller in alloys. The energy above competing phases mostly cancels these steps. A frozen 4f shell overstates the lanthanides' contraction. In our r²SCAN tests against measured cells, insulators' volumes were typically 2% too large with Pr or Nd and 1 to 2% too small with Dy to Tm, against 0.5% too large with Y, La or Lu.", "Magnetism: undecided, since the lowest states are too close to rank with confidence. One has opposed spins and no net moment, and the results here are for another, which is ferromagnetic, with a net moment of 0.59 μB per formula unit (μ₀M = 0.216 T). The moments within atomic spheres, whose radii are about 0.4 of each atom's shortest bond and so grow with it, are Dy 0.34 μB. DFT often gives a metal weak moments that the real one lacks, so these may not be real. Dy's 4f moment is left out, since its 4f electrons are held in the core.", "This is the lowest state found from seven collinear starts. On the structure relaxed from parallel spins, rougher runs with fewer k-points give the states these energies in meV per Dy, by the share of Dy–Dy pairs that are opposed: parallel, 0; half at 3.54 Å (0.2 μB on Dy), +1.6; no moments, +23. With each relaxed and with the full k-points, the best other state lies 0.7 meV per Dy higher.", "Band gap (r²SCAN+D4): none, so it is a metal. The density of states at the Fermi level, averaged over about 0.1 eV, is 0.87 per eV per atom. Its spin polarisation is 0%."], "on_the_method": {"caveats": ["Holding 4f in the core leaves false steps in formation energy. Beyond La's own error against measurement, our sesquioxides in plain r²SCAN are bound too weakly by 0.4 eV for each Pr, 0.25 for Nd and 0.1 for Sm, and too strongly for Dy, Ho and Tm."]}}, "run_times": {"this_calculation": ["Our DFT code, r²SCAN+D4 single point (2 atoms, 196 k-points, spin-polarised): 4 s on 4 vCPUs (AMD EPYC).", "Our DFT code, r²SCAN+D4 single point, 13 runs: from 2 s (2 atoms, 1,152 k-points, light settings) to 1.9 min (2 atoms, 196 k-points, spin-polarised) on 16 vCPUs (Intel Xeon), summing to 7.2 min.", "Our DFT code, r²SCAN+D4 relaxation, 8 runs (spin-polarised): from 33 s (2 atoms, 4,332 k-points, 3 steps) to 4.1 min (4 atoms, 2,166 k-points, 5 steps) on 16 vCPUs (Intel Xeon), summing to 13 min.", "Our DFT code, r²SCAN+D4 single point with band energies (2 atoms, 4,332 k-points, bands at 259 k-points, spin-polarised): 15 s on 16 vCPUs (Intel Xeon).", "Together these used 5.4 vCPU-hours."]}}